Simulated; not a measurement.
{"formula": "Ba2AgZn3Sn4", "space_group": "P-4m2", "property": "orbital make-up of the electronic states", "method": {"name": "r²SCAN, with Löwdin's projections of the states", "program": "our DFT code", "known_error": "In our tests on 61 crystals, our DFT code and VASP agreed within 0.05 eV on a centre and 1 point on a share nine times in ten, but another choice of orbitals often changes a share by 10 to 60% of itself, and typically moves a centre by 0.1 eV, or by 0.3 for an early metal's d and 0.7 for a metal's p."}, "notes": ["Our DFT code projects the states on free atoms' orbitals, made orthogonal by Löwdin's method, and our own script averages over energy, so counts and shares are approximate.", "A shell's centre is the mean energy of the middle 80% of its filled states, over all its element's atoms, and its marks are the means around their 10% and 90% points. Its count includes its share of the bonds, so a formally empty shell has one too.", "In our tests against measurement (in arXiv:1505.05245 and arXiv:2007.11150), r²SCAN put the d states of Zn and Cd 1.6 to 3.2 eV too high.", "Energies are from the Fermi level, and states are counted down to −12 eV, or −17 for Ba 5p, Zn 3d, Sn 5s and Sn 5p. A shell may have gaps between its marks, so its centre is a mean and needn't be a level. Weight in a distant band can pull a mark far out, and the centre too.", "Densities of states are of both spins, and are converged to about 5%, except beside narrow peaks and in dips. Those at the Fermi level are averaged over about 0.1 eV, so beside a steep edge they take in its tail.", "The rest of the states lies in shells that aren't named, such as most elements' outer s, or in no orbital, as between the atoms. Most metals' empty p shells aren't projected on, so their neighbours' counts and shares take in part of that weight.", "The empty d shell of Ba is projected on for the shares, and not for the counts.", "The d shell of Ba is wide enough to take in part of the neighbours' states, so its weight at the Fermi level can be too high.", "These states are calculated without spin–orbit coupling, which would split Ba 5p and Sn 5p."], "structure": {"cell": {"a": 4.781, "c": 11.319}, "sites": [["Ba", "2g", 0, 0.5, 0.2444], ["Ag", "1a", 0, 0, 0], ["Zn", "1b", 0.5, 0.5, 0], ["Zn", "2g", 0, 0.5, 0.6344], ["Sn", "1c", 0.5, 0.5, 0.5], ["Sn", "1d", 0, 0, 0.5], ["Sn", "2g", 0, 0.5, 0.8711]], "relaxed_in": "r²SCAN", "starting_structure": "a calculated one from the Alexandria database"}, "values": {"filled_shells": {"Ba 5p": {"electrons_per_atom": 6.0, "centre_eV": -13.73, "lower_mark_eV": -13.8, "upper_mark_eV": -13.3}, "Ag 4d": {"electrons_per_atom": 9.8, "centre_eV": -4.96, "lower_mark_eV": -5.5, "upper_mark_eV": -4.1}, "Zn 3d": {"electrons_per_atom": 10.0, "centre_eV": -7.5, "lower_mark_eV": -7.8, "upper_mark_eV": -7.2}, "Sn 5s": {"electrons_per_atom": 1.7, "centre_eV": -7.22, "lower_mark_eV": -9.2, "upper_mark_eV": -2.9}, "Sn 5p": {"electrons_per_atom": 3.6, "centre_eV": -2.37, "lower_mark_eV": -6.2, "upper_mark_eV": -0.5}}, "states_at_the_fermi_level_per_eV_per_atom": 0.28, "mean_states_per_eV_per_atom_in_ranges_from_the_fermi_level": {"−1.5 to 0 eV": 0.47, "−0.3 to 0 eV": 0.36, "0 to 0.3 eV": 0.25, "0 to 1.5 eV": 0.24}, "shares_at_the_fermi_level_percent": {"Sn 5p": 62, "Ba 5d": 19, "Sn 5s": 4, "Ag 4d": 3, "Zn 3d": 1, "the rest": 12}, "states_at_the_fermi_level_per_eV_per_atom_of_its_element": {"Ba 5d": 0.26, "Ag 4d": 0.079, "Zn 3d": 0.009, "Sn 5s": 0.027, "Sn 5p": 0.43}}, "ground_state": {"method": "r²SCAN", "program": "our DFT code", "energy_above_hull_meV_per_atom": 7, "magnetic_order": "none"}, "notes_on_the_results": {"notes": ["Within 1.5 eV of the Fermi level the density of states, per eV and atom and averaged over about 0.1 eV, is highest (0.62) at the lower end of that range. Within 1.5 eV of the Fermi level it is lowest (0.15) at +1.05 eV."]}, "run_times": {"this_property": ["Our DFT code, r²SCAN single point with density of states, 2 runs (10 atoms, 256 k-points, 1,176-point k-mesh for the density of states): 41 to 43 s each on 16 vCPUs (AMD EPYC).", "Of these, the runs added for the analysis of the shells (methods run: r²SCAN) used 11 vCPU-minutes.", "Of these, the runs added for the analysis of the Fermi level (methods run: r²SCAN) used 11 vCPU-minutes.", "A calculation may also rest on runs that weren't added for it."]}}